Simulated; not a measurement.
{"formula": "V0.476Ti0.524Te2", "space_group": "P-3m1", "property": "random alloy", "of": {"alloy": "V1-xTixTe2", "x": 0.524}, "method": {"name": "r²SCAN+rVV10 on a special quasirandom cell of 63 atoms, at 0 K and without the entropy of mixing", "program": "The DFT code, and icet 4.0 for the arrangement", "known_error": "We have no test on such alloys, and in our tests on eight alloys of two metals, the mixing energy missed the measured or fitted one by 17 meV per atom on average, and by 48 in Cu–Au."}, "notes": ["In our tests on metals, r²SCAN made strong magnets' moments 14% too large on average, and gave moments to many that have no magnetic order, which can also shift a mixing energy.", "Without a U, r²SCAN's gap in a compound with moments on an open d shell can be several times too narrow, or missing.", "The distances are means over each shared site's 6 nearest atoms.", "The formation energy is relative to ω-Ti (lower in r²SCAN+rVV10 than its usual form), bcc V and trigonal Te."], "structure": {"cell": {"a": 3.738, "c": 6.601}, "sites": [[{"V": 0.476, "Ti": 0.524}, "1a", 0, 0, 0], ["Te", "2d", "1/3", "2/3", 0.2564]], "relaxed_in": "r²SCAN+rVV10", "starting_structure": "one between the relaxed VTe2 and TiTe2, both begun in the structure of VTe2, which is a calculated one from the Materials Project"}, "values": {"mixing_energy_meV_per_atom": -4.2, "interaction_parameter_eV_per_shared_site": -0.051, "formation_energy_eV_per_atom": -0.653, "net_spin_moment_μB_per_atom": 0.25, "mean_sizes_of_spin_moments_in_atomic_spheres_μB": {"Ti": 0.11, "V": 1.71, "Te": 0.07}, "density_g_per_cm3": 6.33, "volume_Å3_per_atom": 26.63, "volume_above_vegards_law_percent": 0.0, "mean_nearest_neighbour_distances_Å": {"V–Te": 2.74, "Ti–Te": 2.75}}, "ground_state": {"method": "r²SCAN+rVV10", "program": "dft", "energy_above_hull_meV_per_atom": 42}, "notes_on_the_results": {"notes": ["Among measured and predicted phases the hull is of TiTe2 (P-3m1) and VTe2 (Pa-3), and lies 46 meV per atom below the end members in this structure, from which the mixing energy is taken.", "The mixing energy takes the end members on the cell's own k-points, and would be −4.3 meV per atom with them on their usual meshes. In our tests on small cells of metals, the k-points left errors of up to 4 meV per atom in the mixing energy.", "The cell's spins were started in the ferromagnetic order that was found for VTe2. No other start was tried, so a lower state may exist, and a real alloy's spins may be disordered. The mixing energy is taken from each end member's own lowest state, which for TiTe2 has no moments.", "The structure is the supercell's average, in VTe2's symmetry, and the atoms lie up to 0.21 Å from its sites. A learned potential took the relaxation's first steps, and DFT finished it."]}, "run_times": {"this_property": ["r²SCAN+rVV10 single point, 2 runs (spin-polarised): 12 s (3 atoms, 196 k-points) and 12 s (6 atoms, 324 k-points, light settings) on 4 vCPUs.", "r²SCAN+rVV10 relaxation, 5 runs (spin-polarised): from 6 s (3 atoms, 576 k-points, 2 steps) to 1.9 min (12 atoms, 112 k-points, 10 steps) on 4 vCPUs, summing to 3.2 min.", "r²SCAN+rVV10 relaxation, 4 runs (spin-polarised): from 16 s (6 atoms, 560 k-points, 6 steps) to 1.7 min (12 atoms, 288 k-points, 5 steps) on 16 vCPUs (AMD EPYC), summing to 2.9 min.", "r²SCAN+rVV10 relaxation, 3 runs (6 atoms, spin-polarised): from 4 s (224 k-points, 6 steps) to 6 s (224 k-points, 12 steps) on one H100 GPU, summing to 16 s.", "r²SCAN+rVV10 single point, 18 runs: from 4 s (3 atoms, 648 k-points, light settings) to 67 s (6 atoms, 1,620 k-points, spin-polarised) on 4 vCPUs, summing to 4.4 min.", "r²SCAN+rVV10 single point, 2 runs (12 atoms, 216 k-points, spin-polarised, light settings): 3 s each on one H100 GPU.", "r²SCAN+rVV10 single point (12 atoms, 216 k-points, spin-polarised, light settings): 7 s on 16 vCPUs (AMD EPYC).", "r²SCAN+rVV10 single point with band energies (3 atoms, 2,916 k-points, bands at 727 k-points, spin-polarised): 23 s on 16 vCPUs (Intel Xeon).", "r²SCAN+rVV10 single point with density of states (3 atoms, 2,023 k-points, spin-polarised): 33 s on 16 vCPUs (Intel Xeon).", "r²SCAN+rVV10+SOC single point with density of states (3 atoms, 2,023 k-points): 2.0 min on 16 vCPUs (AMD EPYC).", "The learned potential PET-MAD, first guess at the structure, which DFT may not use (3 atoms): 12 s on 4 vCPUs (AMD EPYC).", "r²SCAN+rVV10 single point, 4 runs (3 atoms): from 6 s (108 k-points, spin-polarised) to 11 s (540 k-points, spin-polarised, light settings) on 4 vCPUs (AMD EPYC), summing to 32 s.", "r²SCAN+rVV10 single point, 3 runs: from 30 s (3 atoms, 1,512 k-points) to 16 min (63 atoms, 72 k-points, spin-polarised) on 16 vCPUs (Intel Xeon), summing to 17 min.", "r²SCAN+rVV10 relaxation, 3 runs: from 10 s (3 atoms, 432 k-points, 7 steps) to 13 min (63 atoms, 36 k-points, spin-polarised, 4 steps) on 16 vCPUs (AMD EPYC), summing to 14 min.", "r²SCAN+rVV10 single point with band energies (3 atoms, 540 k-points, bands at 727 k-points): 7 s on 16 vCPUs (Intel Xeon).", "The learned potential PET-OMat, relaxations of the shaken end members, with the choice of their supercell (63 atoms): 35 s on 4 vCPUs (Intel Xeon).", "icet and the learned potential PET-OMat, search for a special quasirandom structure, and its relaxation to start DFT from (63 atoms): 40 s on 4 vCPUs (AMD EPYC).", "r²SCAN+rVV10 relaxation, unconverged, 2 runs (63 atoms, 36 k-points, spin-polarised, 6 steps): 18 to 30 min each on 16 vCPUs.", "Together these used 23 vCPU-hours and 22 s of an H100.", "Of these, the runs added for a random alloy's supercell (methods run: r²SCAN+rVV10, a learned potential) used 23 vCPU-hours and 22 s of an H100.", "A calculation may also rest on runs that weren't added for it.", "Its runs, timed or not, include those on its pure end members."]}}